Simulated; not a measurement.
{"formula": "Na3CaB5O10", "space_group": "P-1", "property": "Bader charges", "method": {"name": "r²SCAN, with Bader's analysis of the density", "program": "our DFT code", "known_error": "In our tests on over 100 crystals, our DFT code's and VASP's mean charges of an element differed by 0.01 e in the median, and by about 0.3 e at most, in perchlorates, where our DFT code's match a calculation with all the electrons."}, "notes": ["Sites are numbered by element in the order of the structure's list, and are given only where an element's atoms differ by 0.05 e or more.", "A Bader charge is not an oxidation state: in a salt it's usually smaller, and in an alloy it also counts how the atoms share the space.", "Our own script averages the atoms' charges, and gives any maximum of the density on a bond between two like atoms of a non-metal or metalloid to those atoms.", "The remaining notes are on the crystal's structure and ground state.", "The gap in r²SCAN is typically 20 to 30% too narrow, by our tests."], "structure": {"cell": {"a": 7.297, "b": 7.541, "c": 9.712, "alpha": 69.72, "beta": 80.8, "gamma": 61.25}, "sites": [["Na", "2i", 0.0283, 0.2349, 0.2498], ["Na", "2i", 0.2887, 0.7216, 0.4496], ["Na", "2i", 0.4518, 0.7069, 0.8261], ["Ca", "2i", 0.0384, 0.749, 0.1165], ["B", "2i", 0.2165, 0.0579, 0.6003], ["B", "2i", 0.2648, 0.3677, 0.4395], ["B", "2i", 0.3161, 0.3887, 0.913], ["B", "2i", 0.3465, 0.8947, 0.1288], ["B", "2i", 0.3473, 0.2354, 0.7102], ["O", "2i", 0.1419, 0.0069, 0.0994], ["O", "2i", 0.2013, 0.2108, 0.4616], ["O", "2i", 0.1995, 0.8853, 0.6189], ["O", "2i", 0.2176, 0.5439, 0.9721], ["O", "2i", 0.2255, 0.3697, 0.8068], ["O", "2i", 0.2511, 0.0997, 0.7217], ["O", "2i", 0.259, 0.505, 0.3075], ["O", "2i", 0.3388, 0.3742, 0.5602], ["O", "2i", 0.4322, 0.8969, 0.244], ["O", "2i", 0.4756, 0.7599, 0.0467]], "relaxed_in": "r²SCAN", "starting_structure": "a calculated one from the Materials Project"}, "values": {"mean_charges_e": {"Na": 0.9, "Ca": 1.64, "B": 2.41, "O": -1.64}, "charges_of_unlike_sites_e": {"O1": -1.61, "O2": -1.66, "O3": -1.63, "O4": -1.62, "O5": -1.64, "O6": -1.65, "O7": -1.62, "O8": -1.65, "O9": -1.65, "O10": -1.66}, "mean_basin_volumes_Å3": {"Na": 9.1, "Ca": 11.9, "B": 1.6, "O": 17.3}}, "ground_state": {"method": "r²SCAN", "program": "our DFT code", "energy_above_hull_meV_per_atom": 3, "magnetic_order": "none"}, "run_times": {"this_property": ["Our DFT code, r²SCAN single point with Bader charges (38 atoms, 100 k-points): 35 s on 16 vCPUs (AMD EPYC)."]}}